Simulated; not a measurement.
{"formula": "PbCuPdF6", "space_group": "C2", "property": "Bader charges", "method": {"name": "r²SCAN+U (U = 3 eV on Cu), with Bader's analysis of the density", "program": "our DFT code", "known_error": "In our tests on over 100 crystals, our DFT code's and VASP's mean charges of an element differed by 0.01 e in the median, and by about 0.3 e at most, in perchlorates, where our DFT code's match a calculation with all the electrons."}, "notes": ["Sites are numbered by element in the order of the structure's list, and are given only where an element's atoms differ by 0.05 e or more.", "A Bader charge is not an oxidation state: in a salt it's usually smaller, and in an alloy it also counts how the atoms share the space.", "Our own script averages the atoms' charges, and gives any maximum of the density on a bond between two like atoms of a non-metal or metalloid to those atoms.", "The values leave out spin–orbit coupling.", "The remaining notes are on the crystal's structure and ground state.", "In our tests on five chlorides and bromides, the gap in r²SCAN with a U was up to 1.5 eV too narrow. We have tested no fluoride, whose gap may be several eV too narrow.", "r²SCAN+U can choose the wrong magnetic order, or give one to a crystal that really has none.", "Where Cu is beyond divalent, the gap and the moments can be false: r²SCAN with a U gave both to LaCuO₃, whose films are paramagnetic metals (Wang et al., arXiv:2504.07369, 2025)."], "caution": "The crystal's structure or ground state is in some doubt; see the notes after the results.", "values": {"mean_charges_e": {"Pb": 1.66, "Cu": 1.44, "Pd": 1.14, "F": -0.71}, "charges_of_unlike_sites_e": {"F1": -0.75, "F2": -0.69, "F3": -0.69}, "mean_basin_volumes_Å3": {"Pb": 22.7, "Cu": 9.4, "Pd": 17.7, "F": 15.1}}, "structure": {"cell": {"a": 6.257, "b": 8.827, "c": 5.199, "beta": 97.61}, "sites": [["Pb", "2a", 0, 0, 0], ["Cu", "2b", 0, 0.3351, 0.5], ["Pd", "2b", 0, 0.6778, 0.5], ["F", "4c", 0.1193, 0.1938, 0.7481], ["F", "4c", 0.1468, 0.5045, 0.7036], ["F", "4c", 0.1798, 0.8346, 0.6904]], "relaxed_in": "r²SCAN+U (U = 3 eV on Cu)", "starting_structure": "a calculated one from the Alexandria database"}, "ground_state": {"method": "r²SCAN+U", "program": "our DFT code", "energy_above_hull_meV_per_atom": 80, "magnetic_order": "ferromagnetic", "kind_of_order_is_decided_in_this_method": false}, "notes_on_the_results": {"notes": ["The remaining notes are on the crystal's structure and ground state.", "The magnetic order is undecided, since the lowest states are too close to rank with confidence.", "The gap depends on the order: in r²SCAN+U and on the same k-points, another state, with opposed spins and no net moment, has a gap that is 0.11 eV wider."]}, "run_times": {"this_property": ["Our DFT code, r²SCAN+U single point with Bader charges (9 atoms, 288 k-points, spin-polarised): 21 s on 16 vCPUs (AMD EPYC)."]}}